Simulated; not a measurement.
{"formula": "Cu3N", "space_group": "Pm-3m", "property": "the optical frequencies, with the atoms that move in each", "method": {"name": "lattice dynamics at Γ, starting from the crystal as relaxed in optB88-vdW", "program": "VASP 6.6.1", "run_in": "optB88-vdW", "as_run": ["VASP calculated the vibrations at Γ from displacements in optB88-vdW, for the relaxed crystal."], "in_general": "The harmonic frequencies at the zone centre of the primitive cell are calculated in the ground state's own method and magnetic order, for a metal or an insulator. They leave out the longitudinal shift, anharmonicity and the rest of the zone, so they can't show that a crystal is stable. Against 15 or more crystals' measurements, r²SCAN's and HSE06's highest frequency was typically 2 or 3% off, more if soft. Our DFT code gives the force constants, or VASP the forces on displaced atoms, from which our own scripts take them. The scripts impose the crystal's symmetry and the acoustic sum rule, and find the modes."}, "notes": ["VASP calculated the vibrations at Γ from displacements in optB88-vdW, for the relaxed crystal."], "structure": {"cell": {"a": 3.825}, "sites": [["Cu", "3c", 0, 0.5, 0.5], ["N", "1b", 0.5, 0.5, 0.5]], "relaxed_in": "optB88-vdW", "starting_structure": "a measured one from the Crystallography Open Database"}, "values": {"lowest_optical_vibration_at_Γ_in_cm⁻¹": 84, "highest_vibration_at_Γ_without_the_longitudinal_shift_in_cm⁻¹": 634}, "notes_on_the_results": {"notes": ["Optical vibrations at Γ in cm⁻¹, each with the element that has the largest share of its kinetic energy: 84 (×3, 100% Cu), 147 (×3, 88% Cu), 634 (×3, 82% N). In a polar crystal these are the transverse frequencies.", "Each element's frequency in cm⁻¹, if one of its atoms moved in every primitive cell, all in step, with the other atoms held, as a root mean square over sites and directions: Cu 183 and N 575. That leaves out the forces between an atom and its own copies, the nearest 3.8 Å away, so an atom that moved alone could be far faster. The root mean square of all the frequencies at Γ, with the three acoustic ones as zero, is 328 cm⁻¹."]}, "run_times": {"this_calculation": ["VASP, optB88-vdW forces in one displaced cell for Γ phonons, 6 runs (4 atoms, 500 k-points): 40 to 65 s each on 16 vCPUs (AMD EPYC), summing to 5.3 min."]}}